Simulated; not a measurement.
{"formula": "K2NaI3", "space_group": "Immm", "property": "refractive index and optical absorption", "method": {"name": "r²SCAN with spin–orbit coupling, by independent particles, with the shift that would give HSE06's gap without the coupling, and without excitons, local fields or phonons", "program": "dft", "known_error": "In our tests it missed 15 measured gaps of compounds of Tl, Pb or Bi by 0.4 eV on average, mostly too low, and eight refractive indices were 4% too high."}, "notes": ["Each transition is smeared by 0.1 eV, which limits how well an onset is placed.", "The onsets rest on HSE06's gap, which is too narrow in such halides, and leave out excitons, which lower a real edge and so take back part of that error. In our tests on five, that gap lay from 1.5 eV under the measured edge of absorption to 0.3 above it.", "The remaining notes are on the crystal's structure and ground state.", "The gap of a halide in r²SCAN+rVV10 is typically 25 to 35% too narrow, by our tests.", "With spin–orbit coupling a gap in r²SCAN+rVV10 is usually too narrow, so it needn't be nearer the real one than the gap without."], "structure": {"cell": {"a": 4.772, "b": 6.858, "c": 14.501}, "sites": [["K", "4i", 0, 0, 0.3295], ["Na", "2a", 0, 0, 0], ["I", "2d", 0.5, 0, 0.5], ["I", "4j", 0.5, 0, 0.1524]], "relaxed_in": "r²SCAN+rVV10", "starting_structure": "a calculated one from the Alexandria database"}, "values": {"refractive_index_at_long_wavelengths": 1.76, "electronic_permittivity": 3.11, "refractive_index_at_589_nm": 1.81, "refractive_index_at_589_nm_by_polarisation": {"along a": 1.8, "along b": 1.81, "along c": 1.81}, "birefringence_at_long_wavelengths": 0.002, "birefringence_at_589_nm": 0.002, "abbe_number": 25, "onset_of_direct_absorption_at_1_per_μm_eV": 4.54, "onset_above_band_gap_eV": 0.04, "onset_of_direct_absorption_at_10_per_μm_eV": 5.64, "direct_absorption_at_589_nm_per_μm": 0, "efficiency_of_an_ideal_solar_cell_0.5_μm_thick_by_direct_absorption_percent": 0.0}, "ground_state": {"method": "r²SCAN+rVV10", "program": "dft", "energy_above_hull_meV_per_atom": 14, "magnetic_order": "none"}, "notes_on_the_results": {"notes": ["Every transition is moved up by 0.33 eV, which without the coupling would make the least direct gap 4.80 eV, as in HSE06. The coupling narrows r²SCAN's least direct gap by 0.30 eV, to 4.17 eV, which the shift makes 4.50 eV. It narrows r²SCAN's band gap by 0.30 eV, and the same change turns the 4.80 eV in HSE06 into 4.50 eV.", "The polarisations' onsets lie close together: their spread, from where one reaches 1 per μm to where all do, is 0.03 eV.", "Up to 11 eV, the mean ε₂, smoothed by 0.1 eV, has peaks of 5.6 at 6.9 eV and 5.2 at 8.6 eV.", "Without the coupling, by the same functional and shift, absorption would reach 1 per μm at 4.83 eV, which is 0.03 eV above its band gap of 4.80 eV; the index at 589 nm would be 1.80; the Abbe number would be 26.2; a film's efficiency would be 0.0%."]}, "run_times": {"this_property": ["r²SCAN single point, 2 runs (6 atoms): 7 s (48 k-points) and 11 s (160 k-points) on 4 vCPUs (Intel Xeon).", "r²SCAN single point with band energies, 2 runs (6 atoms, 48 k-points): 7 s (bands at 4 k-points) and 13 s (bands at 62 k-points) on 4 vCPUs (Intel Xeon).", "HSE06 single point with band energies (6 atoms, 32 k-points, bands at 3 k-points): 7 s on 16 vCPUs (AMD EPYC).", "r²SCAN+SOC single point with band energies (6 atoms, 48 k-points, with a search for the band edges over many further k-points): 19 s on 16 vCPUs (Intel Xeon).", "r²SCAN+SOC single point with independent-particle optics (6 atoms, 72 k-points, 4,608-point k-mesh for the optics, 160 bands): 4.3 min on 16 vCPUs (AMD EPYC).", "r²SCAN single point with independent-particle optics (6 atoms, 72 k-points, 4,608-point k-mesh for the optics, 80 bands): 37 s on 16 vCPUs (AMD EPYC).", "r²SCAN single point with independent-particle optics (6 atoms, 64 k-points, 32-point k-mesh for the optics, 80 bands, k·p interpolation between the k-points): 32 s on 4 vCPUs (Intel Xeon).", "Together these used 91 vCPU-minutes."]}}